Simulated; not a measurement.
{"formula": "HoCu4Au", "space_group": "F-43m", "property": "Mössbauer parameters", "of": {"nucleus": "197Au"}, "method": {"name": "r²SCAN", "program": "our DFT code", "known_error": "In our tests on ten salts, and no alloy, its splittings missed the measured ones by 0.4 mm/s on average, and by as much where they were small."}, "notes": ["The parameters are for atoms at rest. They are calculated with harder PAW data than usual. Velocities are for the γ ray of 77.3 keV.", "The line was fitted to shifts from −1.47 to +2.45 mm/s, so one outside that range may be further off.", "The values leave out spin–orbit coupling.", "The remaining notes are on the crystal's structure and ground state.", "Ho is calculated as trivalent, with its 4f electrons held in the core, so their moment and levels are left out. Its PAW file is pslibrary's, regenerated with an added f projector that was set by agreement with VASP.", "The ground state's values with spin–orbit coupling are our DFT code's without it, plus the changes that VASP finds in r²SCAN, since our DFT code can't add it with our PAW files that hold 4f electrons in the core."], "values": {"sites": {"Au": {"isomer_shift_mm_per_s": null, "quadrupole_splitting_mm_per_s": 0}}}, "structure": {"cell": {"a": 7.035}, "sites": [["Ho", "4a", 0, 0, 0], ["Cu", "16e", 0.6242, 0.6242, 0.6242], ["Au", "4c", 0.25, 0.25, 0.25]], "relaxed_in": "r²SCAN", "starting_structure": "a calculated one from the Materials Project"}, "ground_state": {"method": "r²SCAN", "program": "our DFT code", "energy_above_hull_meV_per_atom": 0, "magnetic_order_without_4f_moments": "none"}, "notes_on_the_results": {"notes": ["At Au the isomer shift comes out as +2.61 mm/s.", "By Löwdin's projections, Au's d orbitals hold 9.65 electrons. These counts move charge from anions to cations, so they compare only between sites with like neighbours, and to about 0.03 electron.", "The isomer shift is against a source in Pt, from the density at the nucleus by a straight line that is fitted to the measured shifts of 12 sites. It misses those by nearly a fifth of their range, so the shift isn't given as a value. Any hyperfine field from the 4f moments of Ho is left out."]}, "run_times": {"this_property": ["Our DFT code, r²SCAN single point with electric field gradients, 2 runs (6 atoms, 800 eV cutoff): 32 s (13×13×13 k-mesh) and 45 s (17×17×17 k-mesh) on 4 vCPUs (AMD EPYC).", "Our DFT code, r²SCAN single point (6 atoms, 1,024 k-points): 13 s on 4 vCPUs (AMD EPYC).", "Together these used 6.0 vCPU-minutes."]}}